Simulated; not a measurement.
{"formula": "Tl2LaP2S7", "space_group": "C2/m", "property": "dielectric response", "method": {"name": "r²SCAN perturbation theory for the field, and r²SCAN+rVV10 finite displacements for the vibrations, at 0 K", "program": "dft", "known_error": "In our tests against measurements, in r²SCAN, electronic permittivities of main-group and closed-shell compounds were typically 4% too high (65 crystals)."}, "notes": ["The indices and the reflectance, at normal incidence, hold well below the gap and above the vibrations, and the polarisability is by Clausius and Mossotti's relation. A single permittivity is a mean over directions, and the single index and the reflectance follow from the mean electronic permittivity. The principal indices are listed lowest first, and the birefringence is their spread.", "Tensors have x along a and y in the plane of a and b, and a Born tensor is that of the atom at its site's listed position, with a row for each direction of the field. An element's sites are numbered in the structure's order.", "The listed frequencies are harmonic, at Γ and transverse, with each degenerate set given once, and a negative one is imaginary. Stability away from Γ wasn't calculated.", "The values leave out spin–orbit coupling.", "The remaining notes are on the crystal's structure and ground state.", "The gap in r²SCAN+rVV10 is typically 20 to 30% too narrow, by our tests."], "caution": "Some of these results are doubtful; see the notes after them.", "structure": {"cell": {"a": 20.618, "b": 6.639, "c": 9.272, "beta": 108.07}, "sites": [["Tl", "4i", 0.0096, 0, 0.252], ["Tl", "4i", 0.3154, 0, 0.6761], ["La", "4i", 0.3466, 0, 0.1628], ["P", "4i", 0.1645, 0, 0.0698], ["P", "4i", 0.4536, 0, 0.5349], ["S", "4i", 0.2133, 0, 0.906], ["S", "4i", 0.2324, 0, 0.2825], ["S", "4i", 0.4897, 0, 0.7618], ["S", "8j", 0.0994, 0.2504, 0.5592], ["S", "8j", 0.1028, 0.2451, 0.0417]], "relaxed_in": "r²SCAN+rVV10", "starting_structure": "a calculated one from the Materials Project"}, "values": {"static_permittivity": null, "electronic_permittivity": 5.66, "ionic_permittivity": null, "refractive_index": 2.38, "principal_refractive_indices": [2.292, 2.419, 2.423], "birefringence": 0.132, "reflectance_below_the_gap": 0.167, "electronic_polarisability_Å3_per_formula_unit": 43.8, "static_permittivity_tensor": null, "electronic_permittivity_tensor": [[5.32, 0, 0.19], [0, 5.85, 0], [0.19, 0, 5.8]], "born_charges_e": [{"site": "Tl1", "mean": 2.09, "tensor": [[1.47, 0, 0.03], [0, 2.71, 0], [-0.03, 0, 2.08]]}, {"site": "Tl2", "mean": 1.99, "tensor": [[1.79, 0, -0.32], [0, 1.97, 0], [-0.21, 0, 2.2]]}, {"site": "La", "mean": 3.82, "tensor": [[3.88, 0, 0.72], [0, 3.4, 0], [0.58, 0, 4.17]]}, {"site": "P1", "mean": 2.73, "tensor": [[2.82, 0, 0.31], [0, 3.31, 0], [0.44, 0, 2.05]]}, {"site": "P2", "mean": 1.9, "tensor": [[1.17, 0, 0.47], [0, 1.8, 0], [0.45, 0, 2.71]]}, {"site": "S1", "mean": -1.84, "tensor": [[-2.11, 0, 0.15], [0, -1.67, 0], [0.18, 0, -1.74]]}, {"site": "S2", "mean": -1.73, "tensor": [[-1.96, 0, -0.26], [0, -1.4, 0], [-0.68, 0, -1.83]]}, {"site": "S3", "mean": -1.8, "tensor": [[-1.62, 0, -0.18], [0, -1.42, 0], [-0.18, 0, -2.38]]}, {"site": "S4", "mean": -1.71, "tensor": [[-1.27, 0.19, -0.39], [0.18, -1.73, 0.19], [-0.23, 0.08, -2.13]]}, {"site": "S5", "mean": -1.86, "tensor": [[-1.46, 0.28, -0.07], [0.17, -2.62, 0.13], [-0.05, 0.25, -1.51]]}], "infrared_active_frequencies_cm-1": [-49, 24, 25, 39, 41, 48, 53, 82, 85, 94, 113, 122, 129, 138, 143, 154, 163, 166, 195, 220, 237, 248, 264, 271, 276, 297, 426, 456, 548, 556, 571, 578, 621], "permittivity_that_each_adds": null, "other_optical_frequencies_cm-1": [-15, 23, 28, 28, 30, 38, 44, 57, 75, 80, 85, 100, 106, 123, 135, 139, 141, 166, 183, 188, 197, 215, 233, 242, 247, 266, 281, 298, 393, 425, 546, 552, 567, 569, 577, 608], "highest_polar_longitudinal_frequency_cm-1": 633}, "ground_state": {"method": "r²SCAN+rVV10", "program": "dft", "energy_above_hull_meV_per_atom": 0, "magnetic_order": "none"}, "notes_on_the_results": {"notes": ["The static permittivity is too unsure to count as a result. A vibration at Γ is imaginary, at 49i cm⁻¹, so in r²SCAN+rVV10 the crystal would distort, unless zero-point motion or heat holds it. The ions' response holds only at a minimum. Moving the atoms along the vibration at 49i cm⁻¹ would lower the space group to C2. From the electrons and the real vibrations alone, the static permittivity would be 23.0 along b, and from 12.3 to 16.4 in the plane of a and c, with a mean of 17.2. That leaves out a polar vibration that came out imaginary or at zero, so a real crystal's value may be far higher for a field along that vibration's dipole.", "The lowest optical vibration's kinetic energy is 69% S and 28% La, and the highest one's 61% P and 38% S.", "By site, the lowest vibration's kinetic energy is 54% S1, 28% La and 11% S5.", "The structure's symmetry forbids piezoelectricity."]}, "run_times": {"this_property": ["r²SCAN+rVV10 finite-difference Γ-point phonons with their ground state (24 atoms, 36 k-points): 16 min on 16 vCPUs (Intel Xeon).", "r²SCAN DFPT permittivity and Born charges with their ground state (24 atoms, 36 k-points, further k-points of its own for the field's response): 68 s on 16 vCPUs (Intel Xeon).", "Together these used 4.7 vCPU-hours."]}}